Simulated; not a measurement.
{"reaction": "[Fe(C₃H₄N₂)(H₂O)₅]²⁺ + C₃H₄N₂ ⇌ [Fe(C₃H₄N₂)₂(H₂O)₄]²⁺ + H₂O", "what": "Binding of C₃H₄N₂, to give Fe(II) with 2 × imidazole, at a net charge of +2", "ligand": {"name": "imidazole", "as_a_neutral_molecule": "C₃H₄N₂", "SMILES_without_its_movable_protons,_and_with_its_donors_numbered": "c1c[n-:1]c[n:2]1"}, "about": "An equilibrium in water at 25 °C and infinite dilution, of the sort that decides what wet etches, cleans and polishes dissolve and keep in solution. A complex here has one central atom, and is given in its lowest form found, with whatever number of bound waters that has. Ions and ligands are crossed to fill series, so many of these species would really precipitate, polymerise or react further, or form too slowly to be seen, and none of that is considered.", "series": ["Binding of C₃H₄N₂, to give M(II) with 2 × imidazole, at a net charge of +2", "Binding of L, with a charge of 0, to give Fe(II) with 2 × L, at a net charge of +2", "Binding of C₃H₄N₂, to give Fe(II) with n × imidazole, at a net charge of +2"], "method": {"solvent": "There are two models of the water, both inside a continuum. The fuller one gives each solute 12 explicit outer waters, beyond any that are bound to its centre. The other has no outer waters. The continuum has no hydrogen bonds, and hydrates small or highly charged ions too weakly, so without outer waters a reaction that neutralises charge is often too favourable by many powers of ten.", "structures": "The learned potential OrbMol-v2, with a cheap continuum and corrections from DFT, searched the number of bound waters, the donors, the protons' places, the shape and the conformation. The lowest forms were then relaxed in B3LYP-D4 by PySCF, in C-PCM water with SMD's radii, with def2-SVP on H to F, def2-TZVP on heavier atoms (less the main groups' f functions), and diffuse functions on N, chalcogens and halogens. They were ranked by their free energy in ωB97M-V, the main method, less 8 kJ/mol for each bound water, which is our estimate of its gain from outer waters. The lowest was given outer waters, as were any close second and any likely form with one or two more bound waters, which may last only among outer ones. The lowest of those was then taken, by that method and the potential's vibrations, or by DFT's own where those were in doubt. It's used in every method. The model with no outer waters uses the form from which that cluster was begun, which needn't be its own lowest. Except under its clusters, a species is described below as it is with no outer waters.", "outer_waters": "The learned potential searched about 250 arrangements of the outer waters on that form, and B3LYP-D4 relaxed the whole of the likeliest cluster in which the solute keeps its protons and ligands. Its vibrations are from one-sided differences of DFT's forces, less the potential's estimate of their anharmonic error. A solute X has the chemical potential of X(H₂O)₁₂, less that of (H₂O)₁₂ at a twelfth of the liquid's concentration. One minimum so stands for the liquid's many arrangements. Bound waters may come off as it relaxes, which leaves more than 12 outer ones, and those further ones are subtracted at water's own chemical potential. The solute's conformation isn't searched again among the waters, so it may keep an inner hydrogen bond that they would really open. A free ligand, or an ion with only water's ligands, usually has the mean of two or three independent searches. Any CCSD(T) value with outer waters is ωB97M-V's, plus what CCSD(T) changes in the reaction without them, in which each proton is for this counted as H₃O⁺ less H₂O. There is none if a species has another form among the waters.", "free_energies": "All methods share the terms for nuclear motion: a rigid rotor with B3LYP-D4's unscaled harmonic vibrations, from differences of its forces, with Grimme's free-rotor entropy for modes under about 100 cm⁻¹. Small imaginary wavenumbers, which waters' nearly free turns often give, count as real. The terms include the spin's multiplicity and the symmetry number, which for a complex and its clusters is that of its donors on the nearest ideal polyhedron, halved if it's chiral and its ligand isn't. A linear complex has the whole molecule's, if that is larger. Other forms, conformers and orbital degeneracy aren't counted. Solutes are at 1 mol/L, and water is the pure liquid.", "energies": "Final energies are single points by PySCF, in the def2-TZVPD basis with density fitting, in SMD's continuum of water at 25 °C, with SMD18's radii for Br and I and at least 2 Å for each metal. Elements past Kr have def2's scalar-relativistic core potentials, and there is no other relativity, no spin–orbit coupling and no counterpoise correction. The second continuum is C-PCM, with 1.2 times the van der Waals radii (1.32 Å for H, and at least 2.4 Å for metals) and no surface tensions. The values in a vacuum are on the same structures. There most ions with two or more negative charges don't bind their last electrons, which only the basis holds in. Open shells are unrestricted. Several fillings of the centre's open shell were tried where its levels lie close.", "water": "With outer waters, a water molecule's chemical potential is the step from (H₂O)₁₂ to (H₂O)₁₃, by the means of about 16 searches of each. Without them, it's that of one molecule in the continuum, at 55.34 mol/L.", "properties": "Charges, spins and Wiberg's bond orders are of ωB97M-V's orbitals in SMD, in intrinsic atomic orbitals that are built on the free atoms' Hartree–Fock orbitals. The frontier levels are that calculation's too, where the lowest empty one is often a diffuse state, and the dipole is about the centre of mass.", "tests": "Of 464 species that were searched again with twice the starts, 13 came out over 14 kJ/mol lower with outer waters, which is 2.5 powers of ten in a constant, and 13 as much higher. The largest fall was 25 kJ/mol. Of 925 searches of outer waters on ions that had several, 1 ended over 25 kJ/mol above their middle one, or the lower of two. Such a stray is left out, but wouldn't be noticed in a complex with a ligand, which nearly always has only one. In 189 reactions with no outer waters, ωB97M-V/def2-QZVPPD was 2.9 kJ/mol from the main method on average (4.2% of their free energies' mean size). In 189 reactions with no outer waters, ωB97M-V by Psi4 was 0.9 kJ/mol from the main method on average (1.3% of their free energies' mean size).", "runs": "The runs below include those on rival forms, whose warnings needn't apply to the forms that are used."}, "results": [{"model": "with 12 outer waters", "equation": "[Fe(C₃H₄N₂)(H₂O)₅]²⁺ + C₃H₄N₂ ⇌ [Fe(C₃H₄N₂)₂(H₂O)₄]²⁺ + H₂O", "known_error": "Against 553 binding constants that were measured, or follow from measured constants, ωB97M-V's values with 12 outer waters were 2.5 powers of ten off on average (50% of their mean size), with a mean error of +1.8. The other methods' average misses were: PBE0-D3(BJ) 3.3, r²SCAN-D4 2.9, CCSD(T) 2.5 (on 131). Between like-charged cases that differ only in the ion or the ligand, the 2741 changes were off by 67% of their measured mean size, and 92% of the 1754 of a power of ten or more had the right sign. Within one oxidation state, the 2708 changes were off by 67% of their measured mean size, and 92% of the 1736 of a power of ten or more had the right sign. The check of ωB97M-V, whose marks were 2 powers of ten, 50% and 85%, was missed. For the 270 with a ligand that we class, like this one, as binding by one donor, the mean error was +0.3, with a standard deviation of 1.9. For the 78 with this case's charges, the mean error was +2.4, with a standard deviation of 1.8. For the 8 with this ion, the mean error was +4.6, with a standard deviation of 3.8. For the 24 with this ligand, the mean error was +1.0, with a standard deviation of 1.2.", "scatter": "Independent searches of one solute's outer waters scatter by about 6 kJ/mol, which here is a standard deviation of about 1.5 in the value.", "log₁₀ K of binding": {"ωB97M-V": 2.0, "PBE0-D3(BJ)": 2.2, "r²SCAN-D4": 1.0}, "agreement": "The 3 methods agree in sign, and span 1.2, or 60% of ωB97M-V's value. They share the structures and the model of the water, whose errors aren't in that spread."}, {"model": "with no outer waters", "equation": "[Fe(C₃H₄N₂)(H₂O)₅]²⁺ + C₃H₄N₂ ⇌ [Fe(C₃H₄N₂)₂(H₂O)₄]²⁺ + H₂O", "known_error": "Against 553 binding constants that were measured, or follow from measured constants, ωB97M-V's values with no outer waters were 9.3 powers of ten off on average (185% of their mean size), with a mean error of +9.3. The other methods' average misses were: PBE0-D3(BJ) 10.0, r²SCAN-D4 10.1, LC-ωPBE-D3(BJ) 10.4, CCSD(T) 9.1 (on 188). Between like-charged cases that differ only in the ion or the ligand, the 2741 changes were off by 121% of their measured mean size, and 93% of the 1754 of a power of ten or more had the right sign. Within one oxidation state, the 2708 changes were off by 120% of their measured mean size, and 93% of the 1736 of a power of ten or more had the right sign. The check of ωB97M-V, whose marks were 2 powers of ten, 50% and 85%, was missed. For the 270 with a ligand that we class, like this one, as binding by one donor, the mean error was +6.9, with a standard deviation of 5.1. For the 78 with this case's charges, the mean error was +4.3, with a standard deviation of 3.5. For the 8 with this ion, the mean error was +8.9, with a standard deviation of 8.7. For the 24 with this ligand, the mean error was +1.2, with a standard deviation of 1.1.", "log₁₀ K of binding": {"ωB97M-V": 2.5, "PBE0-D3(BJ)": 2.8, "r²SCAN-D4": 2.7, "LC-ωPBE-D3(BJ)": 3.6}, "agreement": "The 4 methods agree in sign, and span 1.1, or 44% of ωB97M-V's value. They share the structures and the model of the water, whose errors aren't in that spread.", "in_another_continuum": {"ωB97M-V in C-PCM": 2.5}}], "free_energy's_parts_kJ_per_mol": {"ωB97M-V energy in a vacuum": -111.3, "ωB97M-V SMD solvation": 73.3, "B3LYP-D4 nuclear motion, with spin and symmetry": 24.0, "total with no outer waters": -14.1, "ωB97M-V change to the model with outer waters": 2.8, "total with 12 outer waters": -11.2}, "species": [{"species": "[Fe(C₃H₄N₂)(H₂O)₅]²⁺", "spin": "quintet", "spins_tried": ["quintet"], "ωB97M-V_⟨S²⟩": 6.006, "coordination_number": 6, "shape": "octahedral", "opposite_each_other": ["H₂O and H₂O", "H₂O and H₂O", "H₂O and ring N of C₃H₄N₂"], "bonds_to_the_centre": [{"donor": "ring N of C₃H₄N₂", "B3LYP-D4_lengths_Å": [2.109], "ωB97M-V_bond_orders": [0.24]}, {"donor": "H₂O", "B3LYP-D4_lengths_Å": [2.166, 2.172, 2.185, 2.188, 2.19], "ωB97M-V_bond_orders": [0.15, 0.15, 0.15, 0.15, 0.15]}], "ωB97M-V_charges_e": {"Fe": 1.43, "C₃H₄N₂": 0.14, "H₂O, on average": 0.09}, "ωB97M-V_spin_on_the_centre": 3.79, "the_ligands'_movable_protons_are_on": {"ring N": 1}, "most_positive_proton": {"on": "O", "ωB97M-V_charge_e": 0.434, "B3LYP-D4_bond_length_Å": 0.971}, "ωB97M-V_levels_eV": {"highest filled": -8.844, "lowest empty": 0.375}, "ωB97M-V_dipole_D": 7.6, "ωB97M-V_SMD_solvation_energy_kJ_per_mol": -828.9, "B3LYP-D4_zero_point_energy_kJ_per_mol": 509.0, "symmetry_number": 4, "searched": {"relaxations by the learned potential": 528, "constitutions ranked by DFT": 24, "forms that DFT began to relax": 11}, "other_forms": [{"form": "[Fe(C₃H₄N₂)(H₂O)₄]²⁺", "spin": "quintet", "shape": "trigonal bipyramidal", "donors": {"ring N of C₃H₄N₂": 1, "H₂O": 4}, "the_ligands'_movable_protons_are_on": {"ring N": 1}, "free_energy_above_it_with_no_outer_waters_kJ_per_mol": {"ωB97M-V": 10.6, "PBE0-D3(BJ)": 6.8, "r²SCAN-D4": 9.7, "LC-ωPBE-D3(BJ)": 5.0}}, {"form": "[Fe(C₃H₄N₂)(H₂O)₆]²⁺", "spin": "quintet", "shape": "pentagonal bipyramidal", "donors": {"ring N of C₃H₄N₂": 1, "H₂O": 6}, "the_ligands'_movable_protons_are_on": {"ring N": 1}, "free_energy_above_it_with_no_outer_waters_kJ_per_mol": {"ωB97M-V": 31.1, "PBE0-D3(BJ)": 34.8, "r²SCAN-D4": 28.6, "LC-ωPBE-D3(BJ)": 37.2}}], "its_clusters_with_outer_waters": [{"hydrogen_bonds_given_to_the_outer_waters": 10, "hydrogen_bonds_taken_from_them": 1, "ωB97M-V_charge_on_them_e": 0.61, "B3LYP-D4_bonds_to_the_centre_Å": {"ring N of C₃H₄N₂": [2.124], "H₂O": [2.14, 2.185, 2.198, 2.199, 2.207]}, "ωB97M-V_chemical_potential_less_that_with_no_outer_waters_kJ_per_mol": -25.9}]}, {"species": "C₃H₄N₂", "spin": "singlet", "the_ligands'_movable_protons_are_on": {"ring N": 1}, "most_positive_proton": {"on": "N", "ωB97M-V_charge_e": 0.364, "B3LYP-D4_bond_length_Å": 1.018}, "ωB97M-V_most_negative_donor's_charge_e": -0.49, "ωB97M-V_levels_eV": {"highest filled": -8.855, "lowest empty": 1.302}, "ωB97M-V_dipole_D": 5.42, "ωB97M-V_SMD_solvation_energy_kJ_per_mol": -39.2, "B3LYP-D4_zero_point_energy_kJ_per_mol": 186.9, "symmetry_number": 1, "searched": {"relaxations by the learned potential": 132, "constitutions ranked by DFT": 1, "forms that DFT began to relax": 1}, "its_clusters_with_outer_waters": [{"hydrogen_bonds_given_to_the_outer_waters": 1, "hydrogen_bonds_taken_from_them": 1, "ωB97M-V_charge_on_them_e": -0.06, "ωB97M-V_chemical_potential_less_that_with_no_outer_waters_kJ_per_mol": 12.3}, {"hydrogen_bonds_given_to_the_outer_waters": 1, "hydrogen_bonds_taken_from_them": 2, "ωB97M-V_charge_on_them_e": -0.07, "ωB97M-V_chemical_potential_less_that_with_no_outer_waters_kJ_per_mol": 14.3}, {"hydrogen_bonds_given_to_the_outer_waters": 1, "hydrogen_bonds_taken_from_them": 2, "ωB97M-V_charge_on_them_e": -0.08, "ωB97M-V_chemical_potential_less_that_with_no_outer_waters_kJ_per_mol": 11.4}]}, {"species": "[Fe(C₃H₄N₂)₂(H₂O)₄]²⁺", "spin": "quintet", "spins_tried": ["quintet"], "ωB97M-V_⟨S²⟩": 6.006, "coordination_number": 6, "shape": "octahedral", "opposite_each_other": ["H₂O and H₂O", "H₂O and ring N of C₃H₄N₂", "H₂O and ring N of C₃H₄N₂"], "bonds_to_the_centre": [{"donor": "ring N of C₃H₄N₂", "B3LYP-D4_lengths_Å": [2.117, 2.129], "ωB97M-V_bond_orders": [0.23, 0.21]}, {"donor": "H₂O", "B3LYP-D4_lengths_Å": [2.199, 2.205, 2.211, 2.213], "ωB97M-V_bond_orders": [0.14, 0.14, 0.14, 0.14]}], "ωB97M-V_charges_e": {"Fe": 1.41, "C₃H₄N₂, on average": 0.13, "H₂O, on average": 0.08}, "ωB97M-V_spin_on_the_centre": 3.78, "the_ligands'_movable_protons_are_on": {"ring N": 2}, "most_positive_proton": {"on": "O", "ωB97M-V_charge_e": 0.431, "B3LYP-D4_bond_length_Å": 0.971}, "ωB97M-V_levels_eV": {"highest filled": -8.657, "lowest empty": 0.464}, "ωB97M-V_dipole_D": 7.83, "ωB97M-V_SMD_solvation_energy_kJ_per_mol": -763.9, "B3LYP-D4_zero_point_energy_kJ_per_mol": 639.4, "symmetry_number": 2, "searched": {"relaxations by the learned potential": 220, "constitutions ranked by DFT": 11, "forms that DFT began to relax": 9}, "other_forms": [{"form": "[Fe(C₃H₄N₂)₂(H₂O)₃]²⁺", "spin": "quintet", "shape": "trigonal bipyramidal", "donors": {"ring N of C₃H₄N₂": 2, "H₂O": 3}, "the_ligands'_movable_protons_are_on": {"ring N": 2}, "free_energy_above_it_with_no_outer_waters_kJ_per_mol": {"ωB97M-V": 10.2, "PBE0-D3(BJ)": 4.8, "r²SCAN-D4": 9.3, "LC-ωPBE-D3(BJ)": 4.2}}], "B3LYP-D4_harmonic_wavenumbers_cm⁻¹": "28 31 38 50 59 71 76 88 102 117 120 132 137 139 154 163 172 191 200 206 215 252 270 274 298 330 340 354 383 487 522 534 542 617 618 657 661 688 693 765 767 859 859 893 896 932 933 959 960 1073 1075 1101 1117 1138 1139 1196 1198 1281 1288 1374 1378 1454 1456 1532 1536 1574 1578 1578 1581 1588 1605 3269 3269 3279 3280 3290 3290 3596 3597 3752 3754 3757 3762 3828 3831 3834 3839", "B3LYP-D4_atoms_Å": "Fe 0.000 0.000 0.000; C -0.090 -0.040 4.326; C -0.033 0.604 3.115; N -0.130 -0.329 2.099; C -0.243 -1.515 2.685; N -0.222 -1.378 4.027; H -0.050 0.324 5.349; H 0.070 1.667 2.912; H -0.338 -2.473 2.178; C 3.845 -1.913 0.219; C 2.863 -1.077 0.685; N 1.815 -1.067 -0.217; C 2.156 -1.881 -1.209; N 3.375 -2.408 -0.978; H 4.815 -2.195 0.621; H 2.838 -0.490 1.599; H 1.557 -2.106 -2.089; O -0.109 0.443 -2.152; O -1.880 1.157 0.119; O 1.125 1.892 0.231; O -1.222 -1.784 -0.433; H -1.958 1.900 -0.502; H -0.850 0.066 -2.651; H 0.776 2.540 0.863; H -1.613 -1.837 -1.319; H -0.293 -2.139 4.700; H 1.280 2.391 -0.587; H -2.071 1.534 0.994; H -1.951 -1.969 0.181; H 3.861 -3.062 -1.590; H -0.075 1.378 -2.409", "its_clusters_with_outer_waters": [{"hydrogen_bonds_given_to_the_outer_waters": 9, "hydrogen_bonds_taken_from_them": 2, "ωB97M-V_charge_on_them_e": 0.45, "B3LYP-D4_bonds_to_the_centre_Å": {"ring N of C₃H₄N₂": [2.118, 2.138], "H₂O": [2.2, 2.21, 2.213, 2.249]}, "ωB97M-V_chemical_potential_less_that_with_no_outer_waters_kJ_per_mol": -19.4}], "the_first_cluster's_B3LYP-D4_atoms_Å": "Fe 0.000 0.000 0.000; C -0.187 0.039 4.329; C 0.203 0.587 3.130; N -0.052 -0.316 2.114; C -0.577 -1.389 2.698; N -0.673 -1.213 4.029; H -0.156 0.422 5.346; H 0.646 1.561 2.939; H -0.903 -2.293 2.192; C 3.858 -1.738 -0.810; C 3.046 -0.822 -0.185; N 1.728 -1.140 -0.449; C 1.747 -2.226 -1.215; N 3.014 -2.615 -1.453; H 4.939 -1.841 -0.849; H 3.318 0.034 0.426; H 0.874 -2.741 -1.610; O -0.148 0.460 -2.197; O -1.803 1.283 0.023; O 1.166 1.866 0.211; O -1.384 -1.684 -0.299; H -1.591 2.135 -0.417; H -0.804 -0.139 -2.623; H 0.794 2.500 0.841; H -1.692 -1.724 -1.228; H -1.115 -1.895 4.672; H 1.378 2.397 -0.597; H -2.191 1.457 0.912; H -2.198 -1.565 0.252; H 3.298 -3.432 -2.023; H -0.526 1.371 -2.258; O -1.087 3.025 -1.942; H -1.796 3.186 -2.606; H -0.260 3.459 -2.223; O -5.728 -0.678 -0.336; H -6.153 -1.444 -0.755; H -6.455 -0.174 0.062; O -3.370 2.860 -3.470; H -4.047 3.544 -3.357; H -3.666 2.107 -2.905; O -2.171 -1.216 -2.923; H -2.893 -0.585 -2.670; H -2.437 -1.641 -3.752; O -3.820 -3.312 3.140; H -3.755 -2.555 2.505; H -4.766 -3.405 3.328; O -3.554 -1.254 1.338; H -4.353 -1.079 0.791; H -3.363 -0.405 1.793; O -3.785 0.655 -1.835; H -3.127 0.837 -1.124; H -4.551 0.247 -1.375; O -2.240 -3.130 5.381; H -1.841 -4.003 5.518; H -2.833 -3.237 4.595; O -2.945 1.248 2.490; H -2.283 1.279 3.201; H -3.664 1.831 2.778; O 1.731 3.261 -2.090; H 2.454 3.905 -2.051; H 2.087 2.484 -2.589; O 3.722 -4.861 -3.048; H 4.247 -5.538 -2.591; H 4.256 -4.623 -3.823; O 2.366 0.826 -3.218; H 1.483 0.549 -2.873; H 3.008 0.392 -2.635"}], "run_times": ["a search by a learned potential (OrbMol-v2, with a cheap continuum), with single points by B3LYP-D4 in C-PCM water in PySCF, 3 runs (3 to 28 atoms): 18 to 398 s each on 8 vCPUs (AMD EPYC).", "relaxation of the likeliest forms by B3LYP-D4 in C-PCM water, in PySCF, 3 runs (25 to 34 atoms): 910 to 4,196 s each on 16 vCPUs (AMD EPYC, Intel Xeon).", "a search by a learned potential (OrbMol-v2, with a cheap continuum), with single points and forces by B3LYP-D4 in C-PCM water in PySCF, 2 runs (28 atoms): 737 to 1,037 s each on 8 vCPUs (AMD EPYC, Intel Xeon).", "relaxation of the likeliest forms by B3LYP-D4 in C-PCM water, in PySCF, 2 runs (3 to 9 atoms): 17 to 33 s each on 4 vCPUs (AMD EPYC).", "vibrations by B3LYP-D4 in C-PCM water, in PySCF, 2 runs (3 to 9 atoms): 5 to 77 s each on 4 vCPUs (AMD EPYC).", "def2-TZVPD single points in PySCF, in four functionals in SMD water, and in ωB97M-V also in C-PCM and a vacuum, 7 runs (3 to 28 atoms): 11 to 1,396 s each on 4 vCPUs (AMD EPYC).", "vibrations by B3LYP-D4 in C-PCM water, in PySCF, 3 runs (22 to 28 atoms): 777 to 1,511 s each on 16 vCPUs (AMD EPYC, Intel Xeon).", "a search of outer waters by a learned potential (OrbMol-v2, with a cheap continuum), 5 runs (45 to 67 atoms): 758 to 1,605 s each on 32 vCPUs (AMD EPYC, Intel Xeon).", "relaxation with outer waters by B3LYP-D4 in C-PCM water, in PySCF, 2 runs (61 to 67 atoms): 1,398 to 2,659 s each on 32 vCPUs (AMD EPYC).", "vibrations with outer waters by B3LYP-D4 in C-PCM water, in PySCF, 14 runs (45 to 67 atoms): 1,220 to 5,672 s each on 32 vCPUs (AMD EPYC, Intel Xeon).", "def2-TZVPD single points in PySCF, in three functionals in SMD water, 2 runs (61 to 67 atoms): 1,442 to 2,061 s each on 32 vCPUs (Intel Xeon).", "relaxation with outer waters by B3LYP-D4 in C-PCM water, in PySCF, 3 runs (45 atoms): 362 to 389 s each on 16 vCPUs (AMD EPYC, Intel Xeon).", "def2-TZVPD single points in PySCF, in three functionals in SMD water, 3 runs (45 atoms): 519 to 800 s each on 16 vCPUs (AMD EPYC, Intel Xeon).", "a search by a learned potential (OrbMol-v2, with a cheap continuum), with single points and forces by B3LYP-D4 in C-PCM water in PySCF (34 atoms): 948 s on 16 vCPUs (AMD EPYC).", "def2-TZVPD single points in PySCF, in four functionals in SMD water, and in ωB97M-V also in C-PCM and a vacuum, 4 runs (28 to 31 atoms): 1,033 to 1,575 s each on 8 vCPUs (AMD EPYC, Intel Xeon).", "vibrations by B3LYP-D4 in C-PCM water, in PySCF, 2 runs (28 to 31 atoms): 878 to 1,323 s each on 32 vCPUs (AMD EPYC, Intel Xeon)."]}